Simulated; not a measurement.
{"film": "amorphous In–Ga–Zn oxide (In:Ga:Zn = 3:1:2)", "defect": "two H in an oxygen vacancy", "method": "Plane-wave PAW DFT in VASP 6.6.1, with the potentials In_d, Ga_d_GW, Zn, O and H, at 450 eV, in a periodic amorphous cell of about 72 metal atoms, made self-consistent at the one k-point (¼, ¼, ¼). Each run begins with a rough one in PBEsol, which in a charged cell gives a BRMIX warning, as it starts from neutral atoms. Every run is a single point at a structure that r²SCAN relaxed in our DFT code, in a cell that a learned potential had quenched. A defect's structure is a minimum from a search about one site. It needn't be the lowest there, nor its charge the stable one. The cell has one defect for about 100 O, and a uniform background cancels any charge. Its O are matched to the perfect film's by the least movement, which also names any vacant site, and a distance from the defect is from the nearest of that site and its H. r²SCAN and LAK are meta-GGAs, and HSE06 is a screened hybrid. A quadrupole coupling, as NMR sees it, is C_Q = eQV_zz/h, where V_zz is the largest principal value in size of the electric field gradient at the nucleus, with the atoms at rest and no spin. η is that tensor's asymmetry, from 0 to 1, and near 1 the sign of C_Q means little. Q is 2.85783 for ²H, −25.58 for ¹⁷O, 772 for ¹¹⁵In, 107 for ⁷¹Ga and 122 for ⁶⁷Zn, in mb (Pyykkö, Mol. Phys. 116, 1328, 2018), the last good to 8%. The cores are frozen, so their polarisation is left out. The atoms described are any H, any hydroxyl's O, the nearest metal to any H on metal and, where electrons are trapped, the nearby metal or pair of metals whose spheres gain most s electrons in r²SCAN. Beside an H, those must also match the metals that hold the electrons in our DFT code. If that leaves no O or no metal, the most changed one is added, which is that within 4 Å whose 1s level the defect moves most, up or down. In, Ga and Zn count as bonded to O within 2.65, 2.35 and 2.5 Å, and to H within 2.45, 2.2 and 2.25, and H to O within 1.3.", "film's_making": "The film is modelled by 7 cubic, periodic and stoichiometric cells of 168 atoms, with no surface and no hydrogen of their own. A learned potential cooled each from a melt, at 10 K/ps from 1,900 to 700 K, at no pressure. 1 more of this film's cells was dropped for beginning to crystallise. r²SCAN relaxed the cells to zero pressure, though a cube keeps a shear stress of about 1 GPa, and aged them: it put a vacancy (neutral, and +2) or a proton at each O, or a hydride beside each metal atom, relaxed, undid that and relaxed again, and kept any form that was over 0.04 eV lower with no O–O or metal–metal bond. A wider search can still find lower ones. A sputtered or ALD film isn't made so, and its structure may differ.", "known_errors": "Against PySCF's r²SCAN with all electrons in 11 small molecules, the gradients at In, Ga and Zn were on average 10 to 12% too small with the usual potentials, and 2 to 4% with semicore ones, which free the next s and p shells. With either they were about 4% too small at O, and 3% too large at H. In four cells of amorphous InGaZnO₄, semicore potentials raised In's by 10%, Ga's by 9% and Zn's by 4%. No value here is corrected for that. In five defects' cells with the usual potentials, a cutoff of 600 eV or four k-points moved an element's in r²SCAN by under 1% on average. No larger cell was tried, and no second code has repeated a film.", "lab_check": "Against seven measured couplings of Zn, Ga and O in crystalline oxides and hydroxides, r²SCAN's median miss was 20%, which misses our bar of 15%, LAK's 20% and HSE06's 18%. r²SCAN's were 20 to 26% too small at three Ga, 43% at the one Zn, and up to 17% too large at three O. With semicore potentials, which we tried afterwards, its median miss was 18%. We found none at In or H, or in a film.", "series": "Quadrupole couplings: pairs of H in oxygen vacancies in amorphous In–Ga–Zn oxide (In:Ga:Zn = 3:1:2)", "cell": {"name": "cell 3, site 135", "atoms_with_no_defect": "In36 Ga12 Zn24 O96", "side_Å": 13.04, "film's_density_g/cm³": 6.19}, "charge": "+2", "hydrogen_is": "one H on metal and a hydroxyl", "metals_about_the_vacant_site_in_the_perfect_film": "In2Ga", "atoms_within_4_Å_of_the_defect_or_described_below,_by_their_numbers_in_this_cell,_xyz_in_Å": "the vacant site: -0.05 0.22 -0.18; H 167: 0.00 0.00 0.00; H 168: -1.91 0.05 0.52; O 142: -2.44 0.73 0.07; Ga 45: 0.55 -1.50 0.06; In 14: 0.80 1.95 0.82; O 124: -0.02 2.33 -1.05; In 12: -1.47 1.17 -1.93; In 10: -4.35 -0.27 -0.08; Zn 65: -2.98 0.88 2.75; O 72: -3.24 -2.15 -0.09; O 123: 2.38 -1.35 -0.10; O 102: 0.41 -2.02 1.81; O 91: -4.06 -0.60 2.19; O 106: 1.84 0.58 2.17; O 135: -0.23 -2.68 -1.14; O 131: -1.06 0.72 3.28; Ga 40: -2.06 -2.27 -1.44; O 79: -1.75 -0.79 -2.51; Zn 70: 0.46 -0.62 3.13; Ga 36: 3.20 -0.49 1.33; O 147: -3.36 1.88 -2.44; O 128: -3.54 2.76 2.57; O 139: 2.36 3.13 0.04; O 136: -0.13 3.47 1.89; O 83: -5.47 1.56 0.06", "nuclei": [{"nucleus": "²H of atom 167", "is": "an H on metal", "neighbours_(and_how_many_O_each_metal_has)": "Ga at 1.60 Å (3 O), In at 2.26 Å (4 O); nearest O at 2.54 and 2.56 Å; H at 1.98 Å", "C_Q_MHz": {"r²SCAN": 0.069, "LAK": 0.072, "HSE06": 0.07}, "η": {"r²SCAN": 0.18, "LAK": 0.19, "HSE06": 0.18}}, {"nucleus": "²H of atom 168", "is": "a hydroxyl's H", "neighbours_(and_how_many_O_each_metal_has)": "nearest O at 0.966 and 2.64 Å; its O has In at 2.17 Å (6 O), In at 2.27 Å (5 O); H at 1.98 Å", "C_Q_MHz": {"r²SCAN": 0.303, "LAK": 0.304, "HSE06": 0.306}, "η": {"r²SCAN": 0.03, "LAK": 0.03, "HSE06": 0.03}}, {"nucleus": "¹⁷O of atom 142", "is": "a hydroxyl's O", "neighbours_(and_how_many_O_each_metal_has)": "In at 2.17 Å (6 O), In at 2.27 Å (5 O); H at 0.966 Å", "from_the_defect_Å": 0.97, "in_the_perfect_film": "Zn at 1.97 Å (4 O), In at 2.10 Å (6 O), In at 2.25 Å (6 O), In at 2.60 Å (6 O)", "moved_from_there_Å": 0.57, "in_the_perfect_film_in_r²SCAN": {"C_Q_MHz": 3.04, "η": 0.21}, "C_Q_MHz": {"r²SCAN": -6.57, "LAK": -6.9, "HSE06": -6.57}, "η": {"r²SCAN": 0.49, "LAK": 0.41, "HSE06": 0.53}}, {"nucleus": "⁷¹Ga of atom 45", "is": "the nearest metal to an H on metal", "neighbours": "O at 1.83, 1.84 and 1.85 Å; H at 1.60 Å; nearest metal Ga at 3.10 Å", "from_the_defect_Å": 1.6, "in_the_perfect_film": "O at 1.80, 1.85, 1.85 and 1.86 Å; nearest metal Ga at 3.10 Å", "moved_from_there_Å": 0.05, "in_the_perfect_film_in_r²SCAN": {"C_Q_MHz": -10.9, "η": 0.64}, "C_Q_MHz": {"r²SCAN": 6.4, "LAK": 6.3, "HSE06": 6.4}, "η": {"r²SCAN": 0.7, "LAK": 0.65, "HSE06": 0.64}}], "other_atoms_within_4_Å": {"columns": "the atom (and its neighbours), its distance from the defect in Å, C_Q in MHz in the perfect film in r²SCAN, the same here in r²SCAN, LAK and HSE06, and η here in r²SCAN", "rows": ["In 14 (4 O and 1 H, was 5 O) 2.17 -228 133 132 144 0.89", "O 124 (In3, was In3Zn) 2.29 2.50 5.31 4.80 5.65 0.41", "In 12 (5 O, was 6 O) 2.45 208 -209 -209 -221 0.32", "In 10 (6 O) 2.53 -240 195 191 203 0.08", "Zn 65 (4 O) 2.61 16.3 20.4 20.8 21.0 0.79", "O 72 (In2Ga) 2.64 5.23 -5.13 -4.81 5.37 1.00", "O 123 (InGa2) 2.74 4.63 4.43 4.05 4.65 0.25", "O 102 (InGaZn) 2.74 5.18 5.08 4.65 5.29 0.18", "O 91 (In2Zn) 2.80 -4.73 5.14 4.71 5.43 0.74", "O 106 (InGaZn2) 2.91 -2.25 -2.88 -2.82 -3.02 0.66", "O 135 (Ga3) 2.92 6.15 6.14 5.75 6.35 0.28", "O 131 (GaZn3) 2.96 0.74 0.72 0.60 0.79 0.43", "Ga 40 (4 O) 3.04 -16.2 -17.1 -17.2 -17.9 0.64", "O 79 (In2Ga) 3.06 5.05 5.18 4.71 5.45 0.42", "Zn 70 (4 O) 3.22 21.0 23.3 23.6 23.7 0.72", "Ga 36 (4 O) 3.50 -9.2 11.1 11.1 11.6 0.97", "O 147 (InGaZn) 3.77 4.90 4.60 4.26 4.81 0.38", "O 128 (In3Zn) 3.77 2.24 -2.97 -2.87 3.04 0.96", "O 139 (In3Zn) 3.78 -1.92 -1.50 -1.53 1.47 0.96", "O 136 (InZn3) 3.86 -2.54 2.71 -2.59 -2.86 0.99", "O 83 (In3Zn) 3.88 -2.10 -2.42 -2.23 -2.62 0.45"]}, "run_times": ["r²SCAN ground state, with core levels and field gradients, in VASP, 2 runs (168 to 169 atoms): 453 to 530 s each on 16 vCPUs (Intel Xeon).", "LAK ground state, with core levels and field gradients, in VASP (169 atoms): 1,002 s on 16 vCPUs (AMD EPYC).", "HSE06 ground state, with core levels and field gradients, in VASP (169 atoms): 4,492 s on 16 vCPUs (Intel Xeon)."]}